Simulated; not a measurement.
{"material": "amorphous LaAlO₃", "defect": "Ga in place of La", "method": "These results are calculated by density functional theory, in the hybrid HSE06 unless a key names another functional. The film is modelled by 6 periodic cells, with no surface, which were chosen from 8 for a low energy and a wide gap. First the learned potential PET-MAD-S 1.6 quenched them from the melt at about 60 K/ps, with springs to keep hot anions from pairing. r²SCAN then aged each by keeping whichever of over 100 local disturbances lowered it, and r²SCAN+rVV10 relaxed it to zero stress. Plain r²SCAN then relaxed its atoms once more. Each site is a random La atom of a cell. The film only relaxes about the defect, and isn't melted or annealed with it, so an impurity that was there during growth may be bonded otherwise. Our plane-wave PAW DFT code relaxed each charge at fixed volume and spin, first in r²SCAN (500 eV) from distorted starts and from the neighbouring charges' structures, and then in HSE06 (450 eV) from the best of those, at the k-point (¼, ¼, ¼), with Γ too for the band edges. Spin–orbit coupling and zero-point motion are left out. Charged cells have Kumagai and Oba's correction, and vertical levels that of Gake et al., both in our own code, with the film's dielectric constants from perturbation theory in r²SCAN, at Γ in one to three of its cells.", "known_error": "In our tests, mostly on vacancies, H and main-group guests in oxides and nitrides, a site's thermodynamic level in HSE06 moved by 0.05 eV in VASP at the same structures (root mean square), by 0.2 in a cell four times as large, and by 0.2 with 60% more starts, which moved a mean of six sites by 0.1. Most hardly moved, and a few by 1 eV or more. Those starts moved HSE06's vertical levels by 0.4 eV, and formation energies in both HSE06 and r²SCAN by 0.2, apart from two sites in Si₃N₄. Where we compared them, HSE06's gaps of such cells lay from about 1.5 eV under measured ones (SiO₂ and AlN) to about 1 over (Nb₂O₅), so whether a level near an edge is in a real film's gap isn't settled.", "check_against_measurements": "In HSE06, eleven vertical levels in amorphous oxides were 0.9 eV from measured absorption, photoemission and detrapping energies (root mean square), which misses our bar of 0.6, though an absorption also has the attraction that these leave out. The error in a change was 1.2 eV, against 2.1 for predicting none. HSE06's thermodynamic levels in two silicate glasses failed against redox potentials in melts: under 80% of pairs were in order, and changes were worse than predicting none. A melt compensates each charge and these cells don't, and the errors follow the defect's charge, by about 1 eV for each unit.", "definitions": "A level is the Fermi level at which two relaxed charges are equal in energy, whatever barrier lies between them. A vertical level keeps the atoms of its first charge, and has no attraction between electron and hole. Each method's edges are its own highest filled and lowest empty levels of the same cell with nothing added. They can be tail states, and they and the film's own traps can lie on the miscoordinated atoms that a fast quench leaves. U is the level at which a charge gains an electron less that at which it loses one. It is given only at sites where every carrier is on or beside the defect, and the spin on the Ga changes in both steps with no bond between anions made or broken, so its mean needn't be the difference of the mean levels. A carrier counts as spread if under about half of it lies in a sphere of 15 atoms' volume. So small a cell can't hold a shallow, hydrogen-like state. A state with no unpaired electron is spin-restricted. Each method has its own state of each charge, which is the lowest that it found, except that one with a spread carrier has to be 0.7 eV lower to count, and one with a carrier trapped elsewhere 0.5 eV. Charges that weren't tried can be lower, as the film itself can trap further carriers. A bond is any contact within 0.45 Å of the covalent radii's sum that no third atom bridges at over 80°. Formation energies have the Fermi level at the method's own valence edge, and exchange atoms with α-Ga and double hcp La. They leave out what the glass itself gained, where undoing the defect shows a gain. If the Ga held all the change, its formal valence would be the charge plus 3. An atom's spin or share is that in its Voronoi cell.", "charges_tried": ["+1", "0", "−1", "−2"], "site": "2 of 6", "place_angstrom": [11.61, 0.79, 6.89], "bonds_of_the_La_that_was_there_in_r2scan": "O at 2.36, O at 2.37, O at 2.40, O at 2.41, O at 2.52, O at 2.55 Å", "the_host_cells_atoms_by_number_of_bonds_in_r2scan": {"Al": {"4": 21}, "La": {"6": 4, "7": 9, "8": 5, "9": 3}, "O": {"3": 17, "4": 43, "5": 3}}, "structure_before_relaxing_made_from_the_r2scan_host": {"lattice_angstrom": [[11.411, -0.065, 0.473], [-0.072, 11.292, -0.058], [0.481, -0.054, 11.593]], "positions_angstrom": {"Al1": [11.92, 5.52, 1.99], "Al2": [7.65, 8.76, 8.84], "Al3": [3.62, 9.73, 10.02], "Al4": [2.26, 4.85, 5.57], "Al5": [9.8, 1.09, 1.59], "Al6": [4.79, 3.87, 7.69], "Al7": [2.15, 7.43, 3.64], "Al8": [1.24, 0.4, 2.74], "Al9": [10.94, 6.61, 10.83], "Al10": [7.54, 11.59, 9.66], "Al11": [1.24, 2.41, 1.08], "Al12": [5.51, 10.56, 7.52], "Al13": [8.91, 5.59, 6.35], "Al14": [5.72, 2.47, 2.83], "Al15": [5.04, 7.95, 3.65], "Al16": [11.21, 4.38, 7.81], "Al17": [11.03, 9.11, 3.89], "Al18": [5.98, 10.92, 4.45], "Al19": [9.51, 6.64, 3.52], "Al20": [9.07, 0.08, 4.43], "Al21": [2.03, 7.95, 8.75], "La22": [8.03, 2.12, 7.08], "La23": [11.22, 7.58, 7.05], "La24": [10.89, 3.4, 4.6], "La25": [10.33, 2.48, 10.2], "La26": [2.59, 9.81, 5.88], "La27": [4.68, 11.22, 0.88], "La28": [6.4, 4.93, 4.74], "La29": [2.49, 4.85, 9.91], "La30": [4.94, 7.1, 7.62], "La31": [2.52, 1.21, 9.29], "La32": [8.25, 9.52, 1.08], "La33": [7.91, 5.55, 9.33], "La34": [8.18, 4.66, 1.39], "La35": [7.71, 8.44, 5.52], "La36": [4.89, 7.22, 0.02], "La37": [5.85, 3.12, 10.69], "La38": [0.9, 8.65, 0.45], "La39": [3.65, 1.87, 5.25], "La40": [10.57, 10.08, 9.61], "La41": [3.56, 4.71, 2.23], "O42": [9.11, 0.75, 8.87], "O43": [8.82, 0.12, 2.7], "O44": [9.65, 6.81, 5.29], "O45": [10.56, 2.89, 7.22], "O46": [4.68, 3.48, 3.88], "O47": [9.83, 9.89, 4.88], "O48": [9.22, 5.48, -0.69], "O49": [0.68, 5.33, 6.11], "O50": [7.92, 3.22, 9.22], "O51": [4.08, 0.08, 10.56], "O52": [10.43, 5.29, 2.9], "O53": [11.34, 1.49, 2.53], "O54": [7.36, 6.26, 6.75], "O55": [5.52, 7.23, 5.2], "O56": [8.68, 4.12, 5.49], "O57": [3.75, 9.01, 11.64], "O58": [9.81, 11.26, 0.18], "O59": [1.78, 3.25, 4.93], "O60": [10.53, 8.25, 11.41], "O61": [6.6, 7.56, 9.55], "O62": [9.93, 1.41, 5.13], "O63": [9.84, 5.5, 7.81], "O64": [6.07, 9.25, 0.84], "O65": [1.69, 0.32, 4.42], "O66": [11.75, 6.11, 0.35], "O67": [5.41, 0.83, 3.42], "O68": [0.8, 8.3, 4.4], "O69": [10.1, 8.11, 2.78], "O70": [1.58, 6.9, 2.04], "O71": [3.97, 3.02, 9.0], "O72": [4.21, 9.69, 8.34], "O73": [3.37, 7.13, 9.54], "O74": [4.88, 10.88, 5.86], "O75": [2.4, 1.2, 1.7], "O76": [0.5, 7.11, 8.93], "O77": [2.4, 7.83, 7.04], "O78": [4.92, 2.62, 1.3], "O79": [9.18, 8.35, 8.1], "O80": [8.06, 9.93, 10.06], "O81": [2.54, 0.83, 6.97], "O82": [7.84, 6.34, 3.25], "O83": [6.92, 0.94, 11.19], "O84": [3.41, 8.65, 3.8], "O85": [6.45, 0.52, 8.38], "O86": [5.79, 3.03, 6.52], "O87": [11.96, 4.01, 9.31], "O88": [1.6, 2.62, 10.98], "O89": [6.64, 9.19, 7.42], "O90": [9.86, 2.6, 12.53], "O91": [7.56, -0.02, 5.32], "O92": [5.54, 5.1, 8.67], "O93": [6.94, 5.09, 11.51], "O94": [2.67, 5.9, 4.26], "O95": [6.22, 9.33, 3.75], "O96": [4.9, 6.7, 2.41], "O97": [0.39, 9.89, 7.0], "O98": [1.85, 9.47, 9.71], "O99": [3.58, 5.05, -0.03], "O100": [11.72, 0.84, 9.28], "O101": [1.25, 4.02, 1.84], "O102": [11.96, 10.05, 2.72], "O103": [3.56, 4.73, 6.75], "O104": [7.18, 3.36, 3.02], "Ga105": [11.61, 0.79, 6.89]}}, "gap_in_hse06_ev": 5.29, "gap_in_r2scan_ev": 4.23, "levels": [{"charges": "+1/0", "above_valence_edge_in_hse06_ev": 1.08, "below_conduction_edge_in_hse06_ev": 4.22, "above_valence_edge_in_r2scan_ev": 0.38, "notes_on_hse06": ["Here a carrier lies mainly on the film's atoms beyond the defect's first neighbours at charge +1, in a trap that the film has anyway or that the defect made."]}, {"charges": "0/−1", "above_valence_edge_in_hse06_ev": 4.11, "below_conduction_edge_in_hse06_ev": 1.19, "above_valence_edge_in_r2scan_ev": 3.19}, {"charges": "−1/−2", "above_valence_edge_in_hse06_ev": 3.6, "below_conduction_edge_in_hse06_ev": 1.7, "above_valence_edge_in_r2scan_ev": 2.79}, {"charges": "0/−2", "above_valence_edge_in_hse06_ev": 3.85, "below_conduction_edge_in_hse06_ev": 1.44, "above_valence_edge_in_r2scan_ev": 2.99}], "vertical_levels": [{"from_charge": "−1", "to_charge": "0", "above_valence_edge_in_hse06_ev": 1.77, "below_conduction_edge_in_hse06_ev": 3.52}, {"from_charge": "−1", "to_charge": "−2", "above_valence_edge_in_hse06_ev": 4.98, "below_conduction_edge_in_hse06_ev": 0.31}, {"from_charge": "−2", "to_charge": "−1", "above_valence_edge_in_hse06_ev": 1.95, "below_conduction_edge_in_hse06_ev": 3.34}], "u_by_charge_in_hse06_ev": {"−1": -0.51}, "states_in_hse06": [{"charge": "+1", "unpaired_electrons": 1, "carriers": "some trapped elsewhere in the film", "lowest_of_the_charges_tried_at_fermi_levels": "below 1.08 eV", "formation_energy_in_r2scan_ev": 4.36, "correction_included_in_hse06_ev": -0.08, "bonds_of_the_added_Ga": "O at 1.87, O at 1.88, O at 1.88, O at 1.89 Å", "atoms_with_most_spin": [{"atom": "O50", "spin": 0.58, "from_the_added_atom_angstrom": 4.8, "bonds": "La at 2.42, La at 2.63, La at 2.68, La at 2.74 Å"}, {"atom": "O42", "spin": 0.39, "from_the_added_atom_angstrom": 3.3, "bonds": "Al at 1.79, La at 2.44, La at 2.46, La at 3.04 Å"}], "other_minima": [{"uncorrected_energy_over_this_in_hse06_ev": 0.64, "unpaired_electrons": 1, "carriers": "on or beside the defect"}, {"uncorrected_energy_over_this_in_hse06_ev": 0.67, "unpaired_electrons": 1, "carriers": "on or beside the defect"}], "unpaired_electrons_tried_in_either_method": [1], "starts": {"HSE06": 4, "r²SCAN": 10}, "largest_force_ev_per_angstrom": 0.011, "relaxed_positions_of_atoms_that_moved_over_0.15_angstrom": {"Al4": [2.37, 4.96, 5.56], "Al10": [7.41, 11.72, 9.65], "Al13": [8.98, 5.44, 6.32], "Al16": [11.4, 4.22, 7.74], "La22": [8.02, 1.98, 6.88], "La24": [11.0, 3.09, 4.62], "La25": [10.42, 2.66, 10.34], "La26": [2.32, 10.03, 5.76], "La35": [7.67, 8.29, 5.39], "La37": [5.8, 3.29, 10.78], "O42": [8.93, 1.23, 9.04], "O44": [9.74, 6.69, 5.31], "O45": [11.08, 2.59, 7.07], "O47": [9.58, 9.72, 4.71], "O49": [0.81, 5.38, 6.19], "O56": [8.74, 3.96, 5.49], "O59": [1.94, 3.46, 4.73], "O62": [9.79, 1.32, 5.16], "O63": [9.91, 5.19, 7.77], "O65": [1.85, 0.48, 4.24], "O69": [10.17, 7.96, 2.73], "O73": [3.34, 7.07, 9.37], "O75": [2.33, 1.09, 1.47], "O77": [2.12, 8.09, 6.99], "O79": [9.26, 8.21, 8.27], "O80": [8.11, 10.1, 9.87], "O81": [2.29, 1.01, 6.98], "O83": [6.72, 1.03, 11.13], "O87": [12.09, 3.94, 9.27], "O94": [2.78, 6.07, 4.31], "O97": [0.1, 10.42, 6.82], "Ga105": [11.81, 0.92, 7.5]}}, {"charge": "0", "unpaired_electrons": 0, "lowest_of_the_charges_tried_at_fermi_levels": "above 1.08 eV and below 3.85 eV", "formation_energy_in_r2scan_ev": 4.74, "bonds_of_the_added_Ga": "O at 1.87, O at 1.88, O at 1.89, O at 1.89 Å", "other_minima": [{"uncorrected_energy_over_this_in_hse06_ev": 0.36, "unpaired_electrons": 0}], "unpaired_electrons_tried_in_either_method": [0], "starts": {"HSE06": 2, "r²SCAN": 10}, "largest_force_ev_per_angstrom": 0.024, "relaxed_positions_of_atoms_that_moved_over_0.15_angstrom": {"Al13": [8.99, 5.43, 6.33], "Al16": [11.38, 4.23, 7.81], "La22": [8.08, 1.95, 7.03], "La24": [10.98, 3.09, 4.64], "La26": [2.33, 10.03, 5.78], "La35": [7.68, 8.28, 5.42], "O44": [9.76, 6.68, 5.32], "O45": [11.04, 2.61, 7.14], "O47": [9.58, 9.71, 4.72], "O49": [0.84, 5.36, 6.27], "O56": [8.77, 3.93, 5.53], "O59": [1.91, 3.42, 4.73], "O62": [9.84, 1.29, 5.19], "O63": [9.92, 5.23, 7.78], "O65": [1.87, 0.46, 4.25], "O69": [10.19, 7.94, 2.73], "O73": [3.31, 7.04, 9.37], "O75": [2.36, 1.09, 1.51], "O77": [2.11, 8.09, 7.01], "O81": [2.3, 1.03, 6.98], "O94": [2.74, 6.04, 4.31], "O97": [0.13, 10.44, 6.81], "Ga105": [11.82, 0.94, 7.52]}}, {"charge": "−1", "unpaired_electrons": 1, "carriers": "on or beside the defect", "formation_energy_in_r2scan_ev": 7.93, "correction_included_in_hse06_ev": 0.26, "bonds_of_the_added_Ga": "O at 1.88, O at 1.90, O at 1.92 Å", "atoms_with_most_spin": [{"atom": "Ga105", "spin": 0.57}], "unpaired_electrons_tried_in_either_method": [1], "starts": {"HSE06": 1, "r²SCAN": 13}, "largest_force_ev_per_angstrom": 0.006, "relaxed_positions_of_atoms_that_moved_over_0.15_angstrom": {"Al3": [3.62, 9.55, 10.04], "Al16": [11.36, 4.34, 7.83], "Al21": [1.89, 8.33, 8.56], "La24": [10.87, 3.19, 4.62], "La25": [10.54, 2.54, 10.37], "La26": [2.44, 9.95, 5.85], "La29": [2.64, 5.18, 9.75], "La30": [4.86, 7.31, 7.56], "O42": [9.09, 0.99, 9.11], "O45": [10.92, 2.77, 7.19], "O50": [7.64, 3.37, 9.12], "O51": [4.19, -0.07, 10.5], "O59": [1.79, 3.34, 4.55], "O62": [9.71, 1.42, 5.18], "O63": [9.9, 5.36, 7.83], "O65": [2.05, 0.32, 4.24], "O72": [4.07, 9.85, 8.25], "O73": [3.35, 7.65, 9.55], "O75": [2.37, 1.1, 1.49], "O77": [2.57, 7.76, 6.98], "O81": [2.31, 1.01, 6.96], "O87": [12.1, 4.07, 9.36], "O88": [1.37, 2.35, 10.94], "O92": [5.13, 5.29, 8.59], "O97": [0.76, 9.45, 7.52], "O98": [1.8, 9.65, 9.9], "O99": [3.55, 5.23, -0.07], "O101": [1.31, 4.01, 1.62], "O103": [3.42, 4.27, 6.61], "Ga105": [11.81, 1.1, 7.38]}}, {"charge": "−2", "unpaired_electrons": 0, "carriers": "on or beside the defect", "lowest_of_the_charges_tried_at_fermi_levels": "above 3.85 eV", "formation_energy_in_r2scan_ev": 10.72, "correction_included_in_hse06_ev": 0.73, "bonds_of_the_added_Ga": "O at 2.00, O at 2.09, O at 2.29 Å", "unpaired_electrons_tried_in_either_method": [0, 2], "starts": {"HSE06": 2, "r²SCAN": 19}, "largest_force_ev_per_angstrom": 0.026, "relaxed_positions_of_atoms_that_moved_over_0.15_angstrom": {"Al3": [3.62, 9.54, 10.04], "Al8": [1.36, 0.36, 2.65], "Al21": [1.9, 8.28, 8.57], "La24": [10.87, 3.2, 4.67], "La25": [10.55, 2.51, 10.31], "La26": [2.39, 10.0, 5.87], "La29": [2.59, 5.12, 9.76], "La30": [4.85, 7.28, 7.55], "O42": [9.08, 0.97, 9.1], "O45": [10.73, 2.78, 7.23], "O47": [9.71, 9.81, 4.8], "O50": [7.64, 3.35, 9.13], "O51": [4.19, -0.08, 10.49], "O59": [1.8, 3.32, 4.64], "O62": [9.57, 1.51, 5.06], "O65": [2.17, 0.32, 4.16], "O72": [4.09, 9.78, 8.26], "O73": [3.36, 7.6, 9.57], "O75": [2.35, 1.09, 1.41], "O76": [0.66, 7.02, 8.94], "O77": [2.57, 7.72, 6.98], "O88": [1.41, 2.47, 10.91], "O91": [7.48, -0.18, 5.32], "O92": [5.23, 5.27, 8.64], "O97": [0.77, 9.39, 7.57], "O98": [1.81, 9.62, 9.9], "O99": [3.53, 5.2, -0.06], "O101": [1.3, 4.0, 1.67], "O103": [3.44, 4.42, 6.68], "Ga105": [11.64, 0.9, 7.24]}}]}